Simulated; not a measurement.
{"formula": "Tl2CeUS4", "space_group": "P2/m", "property": "relaxed structure and formation energy", "method": {"name": "r²SCAN+rVV10", "program": "dft", "known_error": "On compounds of Pa to Cm in our tests, with or without rVV10, it missed over 50 measured formation enthalpies by 0.07 to 0.08 eV per atom and 147 volumes by 2.2% on average. Its competing phases and elements may have used any of our builds. Put on one zero, their energies agreed within 0.13 meV per atom in nine of ten, but about one magnetic run in fifty ended in another state."}, "notes": ["A learned potential took the relaxation's first steps, and DFT finished it. No distortion of lower symmetry was looked for, except any that an order of spins or orbitals brings, so the crystal may be unstable against one.", "The values with spin–orbit coupling rest on a further run, with no atom moved and the spins started along c. All the others leave it out. With Pa to Cm we haven't tested the coupling's effect on the formation energy against measurement, and it can differ much between functionals and between programs.", "The hull is built from a list of measured and predicted phases of these elements, in the same method. Most of those were relaxed by a learned potential and then loosely by DFT, which in a few left the potential's cell as it was.", "In our tests the cohesive energies of Th to Cm missed by up to 1 eV per atom.", "Without spin–orbit coupling, which lowers free atoms of Tl, Pb, Bi and Po, the cohesive energy is too high.", "A label such as Tl1 counts that element's sites, in the structure's order.", "The formation energy is relative to hcp Tl, fcc Ce, α-U and orthorhombic S₈.", "Our list of phases has no other structure of this formula, so none was compared.", "r²SCAN leaves the 4f electron of trivalent Ce at the Fermi level, which can make an insulator a metal. A partly filled 4f shell has several states in r²SCAN, and a calculation can end in one that is up to 0.1 eV per atom above the lowest.", "A partly filled 5f shell has several states in r²SCAN, and a calculation can end in one that is up to 0.1 eV per atom above the lowest, with another gap and another ranking of the magnetic orders.", "The moments on uranium are the spins alone, without the orbital moment, which opposes the spin and is usually as large or larger. The real moments on uranium, and their order, may be quite different, or they may vanish.", "Uranium has no stable isotope, so this crystal is radioactive.", "Its gap is called direct or indirect in the zone of the magnetic cell, which is twice as large as the crystal's primitive cell and folds its bands. r²SCAN puts the filled 5f levels of uranium too high and the empty ones too low, so the real gap may be much wider than r²SCAN's.", "With spin–orbit coupling a gap in r²SCAN+rVV10 is usually too narrow, so it needn't be nearer the real one than the gap without.", "r²SCAN+rVV10 can choose the wrong magnetic order, or give one to a crystal that really has none.", "The moment on Ce is the spin alone, without the orbital moment, which opposes the spin and is usually larger."], "structure": {"cell": {"a": 7.178, "b": 4.143, "c": 7.809, "beta": 107.77}, "sites": [["Tl", "1a", 0, 0, 0], ["Tl", "1e", 0.5, 0.5, 0], ["Ce", "1f", 0, 0.5, 0.5], ["U", "1g", 0.5, 0, 0.5], ["S", "2m", 0.2403, 0, 0.7057], ["S", "2n", 0.2703, 0.5, 0.2957]], "relaxed_in": "r²SCAN+rVV10", "before_relaxation": {"source": "a calculated one from the Alexandria database", "space_group": "P2/m", "cell": {"a": 7.115, "b": 4.102, "c": 7.916, "beta": 107.38}, "sites": [["Tl", "1a", 0, 0, 0], ["Tl", "1e", 0.5, 0.5, 0], ["Ce", "1f", 0, 0.5, 0.5], ["U", "1g", 0.5, 0, 0.5], ["S", "2m", 0.2412, 0, 0.6995], ["S", "2n", 0.2764, 0.5, 0.3042]]}}, "values": {"formation_energy_eV_per_atom": -1.498, "energy_above_hull_meV_per_atom": 57, "cohesive_energy_eV_per_atom": 4.92, "band_gap_eV": 0.61, "gap_is_direct": false, "least_direct_gap_eV": 0.64, "density_g_per_cm3": 6.87, "volume_Å3_per_atom": 27.64, "magnetic_order": "antiferromagnetic", "kind_of_order_is_decided_in_this_method": true, "net_moment_μB_per_formula_unit": 0.0, "formation_energy_with_spin_orbit_eV_per_atom": -1.448, "band_gap_with_spin_orbit_eV": 0.46, "dimensions_of_bonding": 3, "is_polar": false, "nearest_neighbours_Å": {"U–S": 2.81, "Ce–S": 2.86, "Tl–S": 3.22}, "neighbours": {"Tl1": "6 S (4 at 3.26 and 2 at 3.27 Å) [TlS₆ octahedron, angles 79 to 101°]", "Tl2": "6 S (2 at 3.22 and 4 at 3.23 Å) [TlS₆ octahedron, angles 78 to 102°]", "Ce": "6 S at 2.86 Å [CeS₆ octahedron, angles 85 to 95°]", "U": "6 S (2 at 2.81 and 4 at 2.82 Å) [US₆ octahedron, angles 85 to 95°]", "S1": "1 U at 2.81 Å, 2 Ce at 2.86 Å and 3 Tl (2 at 3.23 and 1 at 3.27 Å)", "S2": "2 U at 2.82 Å, 1 Ce at 2.86 Å and 3 Tl (1 at 3.22 and 2 at 3.26 Å)"}, "lowest_mixture_of_other_formulas": [{"formula": "Ce2US5", "space_group": "Pnma", "share_of_atoms": 0.429, "formation_energy_eV_per_atom": -2.235, "structure_is_from": "the Materials Project"}, {"formula": "Tl4US4", "space_group": "C2/m", "share_of_atoms": 0.321, "formation_energy_eV_per_atom": -0.938, "structure_is_from": "Alexandria"}, {"formula": "CeU2S5", "space_group": "Pna2_1", "share_of_atoms": 0.143, "formation_energy_eV_per_atom": -2.068, "structure_is_from": "the Materials Project"}, {"formula": "Tl", "share_of_atoms": 0.107}], "energy_above_that_mixture_meV_per_atom": 57}, "notes_on_the_results": {"notes": ["Through its 6 S, Tl1 shares edges with 6 Tl, 4 Ce and 2 U, and corners with 6 U. Through its 6 S, Tl2 shares edges with 6 Tl, 2 Ce and 4 U, and corners with 6 Ce. Through its 6 S, Ce shares edges with 6 Tl, 2 Ce and 4 U, and corners with 6 Tl. Through its 6 S, U shares edges with 6 Tl, 4 Ce and 2 U, and corners with 6 Tl.", "Spin–orbit coupling changes the gap by at most a third, and on average narrows the direct gaps by under a third of the least one, so the bands are taken not to be inverted by it."]}, "run_times": {"relaxation_and_ground_state": ["The learned potential PET-OMat, first guess at the structure, which DFT may not use (8 atoms): 9 s on 4 vCPUs (AMD EPYC).", "r²SCAN+rVV10 single point, 7 runs (8 atoms, spin-polarised): from 92 s (60 k-points, light settings) to 3.1 min (48 k-points) on 4 vCPUs (Intel Xeon), summing to 15 min.", "r²SCAN+rVV10 single point, 8 runs (spin-polarised): from 30 s (16 atoms, 30 k-points, light settings) to 5.5 min (16 atoms, 90 k-points) on 16 vCPUs, summing to 17 min.", "r²SCAN+rVV10 relaxation, 3 runs (spin-polarised): from 3.5 min (8 atoms, 168 k-points, 6 steps) to 9.4 min (16 atoms, 90 k-points, 5 steps) on 16 vCPUs (Intel Xeon), summing to 18 min.", "r²SCAN+rVV10 relaxation (16 atoms, 90 k-points, spin-polarised, 5 steps): 7.7 min on 32 vCPUs (Intel Xeon).", "r²SCAN+rVV10 single point (8 atoms, 54 k-points, light settings): 7 s on 4 vCPUs (Intel Xeon).", "r²SCAN+rVV10 single point, 2 runs (16 atoms, spin-polarised, light settings): 16 s (24 k-points) and 16 s (3×3×3 k-mesh) on 16 vCPUs (Intel Xeon).", "r²SCAN+rVV10 single point, with its SCF unconverged (16 atoms, 24 k-points, spin-polarised, light settings): 2.5 min on 16 vCPUs (Intel Xeon).", "r²SCAN+rVV10 single point with band energies, 3 runs (16 atoms, spin-polarised): from 4.6 min (36 k-points, bands at 13 k-points) to 10 min (90 k-points, bands at 125 k-points) on 16 vCPUs, summing to 20 min.", "r²SCAN+rVV10+SOC single point with band energies, 2 runs (16 atoms, 36 k-points): 26 min (bands at 13 k-points) and 59 min (with a search for the band edges over many further k-points) on 16 vCPUs (Intel Xeon).", "Together these used 43 vCPU-hours."]}}